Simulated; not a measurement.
{"formula": "K2Co(SeO4)2·6H2O", "space_group": "P2_1/c", "property": "relaxed structure and formation energy", "method": {"name": "r²SCAN+U (U = 2.3 eV on Co)", "program": "dft", "known_error": "On oxides and halides with a U in our tests, it missed measured formation enthalpies by 0.03 eV per atom and volumes by 1% on average. Its competing phases and elements may have used any of our builds. Put on one zero, their energies agreed within 0.13 meV per atom in nine of ten, but about one magnetic run in fifty ended in another state."}, "notes": ["The hull is built from a list of measured and predicted phases of these elements, in the same method. Most of those were relaxed by a learned potential and then loosely by DFT, which in a few left the potential's cell as it was.", "The energies of the metals with a U, and of O₂, F₂ and Cl₂, each have a shift that is fitted to measured formation enthalpies.", "The formation energy leaves out zero-point energy, which matters with so much hydrogen.", "A label such as H1 counts that element's sites, in the structure's order.", "The formation energy is relative to bcc K, Co's fitted energy, H₂ molecules, trigonal Se and O₂'s fitted energy.", "Our list of phases has no other structure of this formula, so none was compared.", "In our tests on oxides, the gap in r²SCAN with a U missed measured ones by 0.5 eV on average, and was about as often too wide as too narrow.", "r²SCAN+U can choose the wrong magnetic order, or give one to a crystal that really has none."], "caution": "Some of these results are doubtful; see the notes after them.", "structure": {"cell": {"a": 6.29, "b": 12.26, "c": 9.173, "beta": 103.74}, "sites": [["K", "4e", 0.3378, 0.1636, 0.6373], ["Co", "2a", 0, 0, 0], ["H", "4e", 0.0047, 0.1891, 0.8578], ["H", "4e", 0.0742, 0.5995, 0.7648], ["H", "4e", 0.0996, 0.1195, 0.2542], ["H", "4e", 0.3186, 0.0813, 0.2148], ["H", "4e", 0.3342, 0.5571, 0.3952], ["H", "4e", 0.3383, 0.6387, 0.529], ["Se", "4e", 0.2785, 0.6336, 0.0856], ["O", "4e", 0.0355, 0.1144, 0.8297], ["O", "4e", 0.0346, 0.6736, 0.1034], ["O", "4e", 0.1699, 0.1082, 0.171], ["O", "4e", 0.2582, 0.5696, 0.9258], ["O", "4e", 0.2933, 0.565, 0.4917], ["O", "4e", 0.3916, 0.5508, 0.2241], ["O", "4e", 0.4419, 0.7399, 0.0932]], "relaxed_in": "r²SCAN+U (U = 2.3 eV on Co)", "before_relaxation": {"source": "a calculated one from the Materials Project", "space_group": "P2_1/c", "cell": {"a": 6.426, "b": 12.669, "c": 9.317, "beta": 103.81}, "sites": [["K", "4e", 0.3468, 0.1501, 0.6293], ["Co", "2a", 0, 0, 0], ["H", "4e", 0.0019, 0.1855, 0.8621], ["H", "4e", 0.0744, 0.6012, 0.7656], ["H", "4e", 0.095, 0.1279, 0.2436], ["H", "4e", 0.3148, 0.0872, 0.2107], ["H", "4e", 0.3216, 0.5607, 0.3885], ["H", "4e", 0.3286, 0.6377, 0.5259], ["Se", "4e", 0.2692, 0.6416, 0.0896], ["O", "4e", 0.0271, 0.1118, 0.8328], ["O", "4e", 0.0273, 0.6794, 0.1117], ["O", "4e", 0.1688, 0.112, 0.1636], ["O", "4e", 0.246, 0.5787, 0.9288], ["O", "4e", 0.2835, 0.566, 0.4859], ["O", "4e", 0.3881, 0.5584, 0.225], ["O", "4e", 0.4303, 0.7467, 0.0964]]}}, "values": {"formation_energy_eV_per_atom": -1.218, "energy_above_hull_meV_per_atom": 0, "band_gap_eV": 3.75, "gap_is_direct": false, "least_direct_gap_eV": 3.77, "density_g_per_cm3": 2.57, "volume_Å3_per_atom": 11.08, "magnetic_order": "ferromagnetic", "kind_of_order_is_decided_in_this_method": false, "net_moment_μB_per_formula_unit": 3.0, "dimensions_of_bonding": 3, "is_polar": false, "nearest_neighbours_Å": {"H–O": 0.98, "Se–O": 1.64, "Co–O": 2.03, "K–O": 2.74}, "neighbours": {"K": "8 O (7 at 2.74 to 3.03 and 1 at 3.42 Å) [2 more O at 3.83 Å]", "Co": "6 O (2 at 2.03, 2 at 2.14 and 2 at 2.15 Å) [CoO₆ octahedron]", "H1, H2, H5 and H6": "1 O at 0.98 to 0.99 Å, facing 1 O at 1.67 to 1.75 Å (O–H···O 174 to 178°)", "H3 and H4": "1 O at 0.98 Å, facing 1 O at 1.81 to 1.84 Å (O–H···O 167 to 170°)", "Se": "4 O (1 at 1.64, 2 at 1.65 and 1 at 1.66 Å) [SeO₄ tetrahedron]", "O1 and O3": "2 H at 0.98 to 0.99 Å (105 to 107° apart), 1 Co at 2.14 to 2.15 Å and 1 K at 2.95 to 3.03 Å", "O2 and O6": "1 Se at 1.65 to 1.66 Å and 1 K at 2.74 to 2.81 Å", "O4": "1 Se at 1.64 Å and 2 K at 2.97 and 3.42 Å", "O5": "2 H at 0.98 Å (107° apart) and 1 Co at 2.03 Å", "O7": "1 Se at 1.65 Å and 2 K at 2.79 and 2.94 Å"}, "shortest_distances_of_other_pairs_Å": {"K–Se": 3.53}, "lowest_mixture_of_other_formulas": [{"formula": "K2Co(SeO4)2·2H2O", "space_group": "P-1", "share_of_atoms": 0.613, "formation_energy_eV_per_atom": -1.295, "structure_is_from": "the Materials Project"}, {"formula": "H2O", "space_group": "Cmc2_1", "share_of_atoms": 0.387, "formation_energy_eV_per_atom": -1.094, "structure_is_from": "the Materials Project"}], "energy_above_that_mixture_meV_per_atom": -1}, "measured": ["Measured: density 2.514 g/cm³ (298 K).", "Measured: density 2.514 g/cm³ (monoclinic)."], "notes_on_the_results": {"notes": ["DFT reaches this structure both by itself and after a learned potential has taken the relaxation's first steps. No distortion of lower symmetry was looked for, except any that an order of spins or orbitals brings, so the crystal may be unstable against one.", "The lowest orders that were compared lie within 1 meV per magnetic atom of each other, so in this method the crystal would order only below about 10 K, if at all, unless other pairs of spins couple more strongly.", "The relaxed crystal is itself among the listed phases, one from the Materials Project, and the Materials Project or the COD lists a sample in its space group.", "The magnetic order is undecided, since the lowest states are too close to rank with confidence.", "Occupations of the d shells' natural orbitals, out of 1 for each spin, with U = 2.3 eV on Co: Co, majority 1.00 × 4, 0.99 and minority 1.00 × 2, 0.11, 0.09, 0.02.", "The electrons with a U may settle in several states, and this is the lowest that a search found in this cell.", "The band gap runs from the top of the valence bands at the zone-boundary point k = (0.5, 0.5, −0.5) in the minority spin to the bottom of the conduction bands at Γ in the other. The least direct gap within one spin lies at Γ. Here k is in the reciprocal axes of the conventional cell."]}, "run_times": {"relaxation_and_ground_state": ["The learned potential PET-OMat, first guess at the structure, which DFT may not use (62 atoms): 11 s on 4 vCPUs (Intel Xeon).", "r²SCAN+U single point, 18 runs: from 9 s (62 atoms, 12 k-points, light settings) to 1.7 min (62 atoms, 63 k-points, spin-polarised) on 16 vCPUs (AMD EPYC), summing to 9.2 min.", "r²SCAN+U search for the lowest filling of the orbitals, 3 runs (62 atoms, 6 k-points, spin-polarised, light settings): 36 s to 7.1 min each on 16 vCPUs (AMD EPYC), summing to 13 min.", "r²SCAN+U relaxation, 2 runs (62 atoms, 12 k-points, spin-polarised): 41 s (6 steps) and 47 s (7 steps) on 16 vCPUs (AMD EPYC).", "r²SCAN+U single point with band energies, 2 runs (62 atoms, 63 k-points, spin-polarised): 51 s (bands at 21 k-points) and 88 s (bands at 70 k-points) on 16 vCPUs (AMD EPYC).", "Together these used 6.9 vCPU-hours."]}}